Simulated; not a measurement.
{"series": "exchange with a surface group, as the crystal changes (reaction: AlCl₃(g) + H* → AlCl₂* + HCl(g); face: (0001)-2×2 with N adatoms; cover of the other sites: H; at a surface N adatom)", "what_changes": "the crystal", "about": "These values are gathered from the members' own records, and the series may have further members that aren't given here. A pair of members is compared in the methods that have both. The methods disagree on it if two put it in opposite orders, each by more than any stated margin, and it's otherwise too close to tell if one is within that margin. Signs are counted likewise. A percentage is null where the mean size is within the margin. Agreement between methods doesn't show that they're right.", "quantities": [{"quantity": "the largest rise on the whole way from the reactants to the products, any desorption included, in eV", "methods_and_checks": ["Plane-wave PAW DFT on slabs in the DFT code, with no zero-point terms. A learned potential proposed the structures, r²SCAN+rVV10 converged them, and any other method is a single point on those. This sort of step hasn't been checked against measurements. Where 17 of our saddles' energies from the gas were set against experiments, mostly for small molecules on silicon and metals, r²SCAN+rVV10 was off by 0.38 eV on average (70% of their mean size), and too low in 16. On the same structures the error was 0.30 eV (55%) in rev-vdW-DF2, 0.28 eV (51%) in RPBE. RPBE has no dispersion term, so can put a state that dispersion binds, as it does a large adsorbed molecule, far too high. The methods' agreement is therefore also counted without it."], "members": [{"member": "AlN", "note": "No saddle was found.", "r²SCAN+rVV10": 2.07, "HSE06-D3(BJ)": 2.09, "rev-vdW-DF2": 1.89, "RPBE": 1.42, "ωB97M-V": 2.09}, {"member": "GaN", "note": "No saddle was found. Its own record lists a doubt.", "r²SCAN+rVV10": 3.8, "HSE06-D3(BJ)": 3.85, "rev-vdW-DF2": 3.34, "RPBE": 2.7, "ωB97M-V": 3.96}, {"member": "InN", "note": "Its own record lists a doubt.", "r²SCAN+rVV10": 3.52, "HSE06-D3(BJ)": 3.68, "rev-vdW-DF2": 3.12, "RPBE": 2.73}], "agreement": {"margin": 0.03, "all methods but RPBE": {"on_each_member's_sign": {"agree": 3, "disagree": 0}, "on_each_pair's_order": {"agree": 3, "disagree": 0}}, "all methods": {"on_each_member's_sign": {"agree": 3, "disagree": 0}, "on_each_pair's_order": {"agree": 2, "disagree": 0, "too_close_to_tell": 1}}, "HSE06-D3(BJ) against r²SCAN+rVV10": {"on_each_member's_sign": {"agree": 3, "disagree": 0}, "on_each_pair's_order": {"agree": 3, "disagree": 0}, "mean_difference": 0.0767, "mean_absolute_difference_as_percent_of_the_mean_size": 2.4, "mean_absolute_difference_in_changes_between_members_as_percent_of_their_mean_size": 8.1}, "rev-vdW-DF2 against r²SCAN+rVV10": {"on_each_member's_sign": {"agree": 3, "disagree": 0}, "on_each_pair's_order": {"agree": 3, "disagree": 0}, "mean_difference": -0.347, "mean_absolute_difference_as_percent_of_the_mean_size": 11.1, "mean_absolute_difference_in_changes_between_members_as_percent_of_their_mean_size": 16.2}, "ωB97M-V against r²SCAN+rVV10": {"on_each_member's_sign": {"agree": 2, "disagree": 0}, "on_each_pair's_order": {"agree": 1, "disagree": 0}, "mean_difference": 0.09, "mean_absolute_difference_as_percent_of_the_mean_size": 3.1, "mean_absolute_difference_in_changes_between_members_as_percent_of_their_mean_size": 8.1}, "RPBE against r²SCAN+rVV10": {"on_each_member's_sign": {"agree": 3, "disagree": 0}, "on_each_pair's_order": {"agree": 2, "disagree": 0, "too_close_to_tell": 1}, "mean_difference": -0.847, "mean_absolute_difference_as_percent_of_the_mean_size": 27.1, "mean_absolute_difference_in_changes_between_members_as_percent_of_their_mean_size": 26.0}}}, {"quantity": "the adsorption energy, in eV", "methods_and_checks": ["Plane-wave PAW DFT on slabs in the DFT code, with no zero-point terms. A learned potential proposed the structures, r²SCAN+rVV10 converged them, and any other method is a single point on those. This sort of step hasn't been checked against measurements. Where 17 of our saddles' energies from the gas were set against experiments, mostly for small molecules on silicon and metals, r²SCAN+rVV10 was off by 0.38 eV on average (70% of their mean size), and too low in 16. On the same structures the error was 0.30 eV (55%) in rev-vdW-DF2, 0.28 eV (51%) in RPBE. RPBE has no dispersion term, so can put a state that dispersion binds, as it does a large adsorbed molecule, far too high. The methods' agreement is therefore also counted without it."], "members": [{"member": "AlN", "r²SCAN+rVV10": -2.0, "HSE06-D3(BJ)": -2.27, "rev-vdW-DF2": -1.78, "RPBE": -0.86, "ωB97M-V": -2.06}, {"member": "GaN", "note": "Its own record lists a doubt. In its adsorbed state a bond of the surface's own has already changed.", "r²SCAN+rVV10": -3.5, "HSE06-D3(BJ)": -3.77, "rev-vdW-DF2": -3.01, "RPBE": -1.97, "ωB97M-V": -3.68}, {"member": "InN", "note": "Its own record lists a doubt. In its adsorbed state a bond of the surface's own has already changed.", "r²SCAN+rVV10": -3.29, "HSE06-D3(BJ)": -3.63, "rev-vdW-DF2": -2.84, "RPBE": -2.0}], "agreement": {"margin": 0.03, "all methods but RPBE": {"on_each_member's_sign": {"agree": 3, "disagree": 0}, "on_each_pair's_order": {"agree": 3, "disagree": 0}}, "all methods": {"on_each_member's_sign": {"agree": 3, "disagree": 0}, "on_each_pair's_order": {"agree": 2, "disagree": 0, "too_close_to_tell": 1}}, "HSE06-D3(BJ) against r²SCAN+rVV10": {"on_each_member's_sign": {"agree": 3, "disagree": 0}, "on_each_pair's_order": {"agree": 3, "disagree": 0}, "mean_difference": -0.293, "mean_absolute_difference_as_percent_of_the_mean_size": 10.0, "mean_absolute_difference_in_changes_between_members_as_percent_of_their_mean_size": 4.7}, "rev-vdW-DF2 against r²SCAN+rVV10": {"on_each_member's_sign": {"agree": 3, "disagree": 0}, "on_each_pair's_order": {"agree": 3, "disagree": 0}, "mean_difference": 0.387, "mean_absolute_difference_as_percent_of_the_mean_size": 13.2, "mean_absolute_difference_in_changes_between_members_as_percent_of_their_mean_size": 18.0}, "ωB97M-V against r²SCAN+rVV10": {"on_each_member's_sign": {"agree": 2, "disagree": 0}, "on_each_pair's_order": {"agree": 1, "disagree": 0}, "mean_difference": -0.12, "mean_absolute_difference_as_percent_of_the_mean_size": 4.4, "mean_absolute_difference_in_changes_between_members_as_percent_of_their_mean_size": 8.0}, "RPBE against r²SCAN+rVV10": {"on_each_member's_sign": {"agree": 3, "disagree": 0}, "on_each_pair's_order": {"agree": 2, "disagree": 0, "too_close_to_tell": 1}, "mean_difference": 1.32, "mean_absolute_difference_as_percent_of_the_mean_size": 45.1, "mean_absolute_difference_in_changes_between_members_as_percent_of_their_mean_size": 26.0}}}, {"quantity": "the reaction energy, in eV", "methods_and_checks": ["Plane-wave PAW DFT on slabs in the DFT code, with no zero-point terms. A learned potential proposed the structures, r²SCAN+rVV10 converged them, and any other method is a single point on those. This sort of step hasn't been checked against measurements. Where 17 of our saddles' energies from the gas were set against experiments, mostly for small molecules on silicon and metals, r²SCAN+rVV10 was off by 0.38 eV on average (70% of their mean size), and too low in 16. On the same structures the error was 0.30 eV (55%) in rev-vdW-DF2, 0.28 eV (51%) in RPBE. RPBE has no dispersion term, so can put a state that dispersion binds, as it does a large adsorbed molecule, far too high. The methods' agreement is therefore also counted without it."], "members": [{"member": "AlN", "r²SCAN+rVV10": 0.08, "HSE06-D3(BJ)": -0.18, "rev-vdW-DF2": 0.11, "RPBE": 0.56, "ωB97M-V": 0.04}, {"member": "GaN", "note": "Its own record lists a doubt.", "r²SCAN+rVV10": 0.3, "HSE06-D3(BJ)": 0.08, "rev-vdW-DF2": 0.33, "RPBE": 0.73, "ωB97M-V": 0.28}, {"member": "InN", "note": "Its own record lists a doubt.", "r²SCAN+rVV10": 0.22, "HSE06-D3(BJ)": 0.06, "rev-vdW-DF2": 0.27, "RPBE": 0.63}], "agreement": {"margin": 0.03, "all methods but RPBE": {"on_each_member's_sign": {"agree": 2, "disagree": 1}, "on_each_pair's_order": {"agree": 2, "disagree": 0, "too_close_to_tell": 1}}, "all methods": {"on_each_member's_sign": {"agree": 2, "disagree": 1}, "on_each_pair's_order": {"agree": 2, "disagree": 0, "too_close_to_tell": 1}}, "HSE06-D3(BJ) against r²SCAN+rVV10": {"on_each_member's_sign": {"agree": 2, "disagree": 1}, "on_each_pair's_order": {"agree": 2, "disagree": 0, "too_close_to_tell": 1}, "mean_difference": -0.213, "mean_absolute_difference_as_percent_of_the_mean_size": 106.7, "mean_absolute_difference_in_changes_between_members_as_percent_of_their_mean_size": 45.5}, "rev-vdW-DF2 against r²SCAN+rVV10": {"on_each_member's_sign": {"agree": 3, "disagree": 0}, "on_each_pair's_order": {"agree": 3, "disagree": 0}, "mean_difference": 0.0367, "mean_absolute_difference_as_percent_of_the_mean_size": 18.3, "mean_absolute_difference_in_changes_between_members_as_percent_of_their_mean_size": 9.1}, "ωB97M-V against r²SCAN+rVV10": {"on_each_member's_sign": {"agree": 2, "disagree": 0}, "on_each_pair's_order": {"agree": 1, "disagree": 0}, "mean_difference": -0.03, "mean_absolute_difference_as_percent_of_the_mean_size": 15.8, "mean_absolute_difference_in_changes_between_members_as_percent_of_their_mean_size": 9.1}, "RPBE against r²SCAN+rVV10": {"on_each_member's_sign": {"agree": 3, "disagree": 0}, "on_each_pair's_order": {"agree": 3, "disagree": 0}, "mean_difference": 0.44, "mean_absolute_difference_as_percent_of_the_mean_size": 220.0, "mean_absolute_difference_in_changes_between_members_as_percent_of_their_mean_size": 31.8}}}]}